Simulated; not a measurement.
{"formula": "Mg3V2O8", "space_group": "R-3m", "property": "band gap", "method": {"name": "HSE06, without phonons or spin–orbit coupling, but for the values that name the coupling", "program": "dft"}, "notes": ["HSE06's band edges were sought on its k-mesh, at points where the ground state's bands lie at or near their edges, and where its own levels pointed to a narrower gap. So a place that symmetry doesn't fix is usually taken from those bands, and is only rough.", "Coordinates of k are in the reciprocal axes of the conventional cell."], "caution": "The crystal's structure or ground state is in some doubt; see the notes after the results.", "values": {"band_gap_eV": 4.98, "gap_type": "indirect, but nearly direct", "valence_top_at": "Γ", "conduction_bottom_at": "near k = (0, 0.25, 0.42)", "least_direct_gap_eV": 5.0, "least_direct_gap_at": "Γ", "band_gap_with_spin_orbit_eV": 4.98}, "measured": ["Measured on Mg3(VO4)2 (Cmce): optical gap 3.85 eV (fundamental absorption boundary, optical absorption)."], "structure": {"cell": {"a": 5.992, "c": 13.728}, "sites": [["Mg", "9d", 0.5, 0, 0.5], ["V", "6c", 0, 0, 0.3759], ["O", "6c", 0, 0, 0.2445], ["O", "18h", 0.154, 0.846, 0.5824]], "relaxed_in": "r²SCAN", "starting_structure": "a calculated one from the Materials Project"}, "ground_state": {"method": "r²SCAN", "program": "dft", "energy_above_hull_meV_per_atom": 19, "band_gap_eV": 3.72, "magnetic_order": "none"}, "notes_on_the_results": {"notes": ["Spin–orbit coupling doesn't change the gap in r²SCAN on this structure, and so is taken not to change HSE06's.", "The remaining notes are on the crystal's structure and ground state.", "The crystal lies 19 meV per atom above another structure of this formula, one from the Materials Project in space group Cmce."], "on_the_method": {"known_error": "In our tests on 35 oxides of early transition metals to which it gave over 4 eV, HSE06's gap was always wider than the measured one, mostly an edge of absorption, by 1.0 eV on average."}}, "run_times": {"this_property": ["HSE06 single point with band energies (13 atoms, 50 k-points, bands at 4 k-points): 18 s on 16 vCPUs (AMD EPYC).", "r²SCAN+SOC single point with band energies (13 atoms, 4×4×4 k-mesh, with a search for the band edges over many further k-points): 5 s on 16 vCPUs (AMD EPYC).", "Together these used 6.1 vCPU-minutes.", "Of these, the runs added for a study of the band edges with spin–orbit coupling (methods run: r²SCAN+SOC) used 80 vCPU-seconds.", "A calculation may also rest on runs that weren't added for it."]}}